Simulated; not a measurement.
{"formula": "NaTlSn2Se4", "space_group": "P2/m", "property": "band gap", "method": {"name": "HSE06, without phonons or spin–orbit coupling, but for the values that name the coupling", "program": "dft", "known_error": "In our tests HSE06 closed several narrow gaps, of up to 0.3 eV, and an optical one of 0.75 eV. A zero can also be false where the real crystal has a lower symmetry."}, "notes": ["The calculation keeps the crystal's symmetry, so it could miss a gap that needs orbitals or charges to order, or atoms to pair."], "values": {"band_gap_eV": 0.0, "band_gap_with_spin_orbit_eV": 0.0}, "structure": {"cell": {"a": 7.126, "b": 4.068, "c": 7.512, "beta": 107.24}, "sites": [["Na", "1a", 0, 0, 0], ["Tl", "1e", 0.5, 0.5, 0], ["Sn", "1f", 0, 0.5, 0.5], ["Sn", "1g", 0.5, 0, 0.5], ["Se", "2m", 0.2212, 0, 0.7225], ["Se", "2n", 0.237, 0.5, 0.2689]], "relaxed_in": "r²SCAN+rVV10", "starting_structure": "a calculated one from the Alexandria database"}, "ground_state": {"method": "r²SCAN+rVV10", "program": "dft", "energy_above_hull_meV_per_atom": 35, "band_gap_eV": 0.0, "band_gap_with_spin_orbit_eV": 0.0, "magnetic_order": "none"}, "notes_on_the_results": {"notes": ["When HSE06 is made self-consistent with spin–orbit coupling, there is still no gap."]}, "run_times": {"this_property": ["HSE06 single point with band energies (8 atoms, 80 k-points, bands at 10 k-points): 68 s on 16 vCPUs (Intel Xeon).", "r²SCAN+SOC single point with band energies (8 atoms, 140 k-points, with a search for the band edges over many further k-points): 42 s on 16 vCPUs (Intel Xeon).", "HSE06+SOC single point with band energies (8 atoms, 80 k-points, bands at 4 k-points): 3.6 min on 32 vCPUs (Intel Xeon).", "r²SCAN single point (8 atoms, 48 k-points): 12 s on 4 vCPUs (Intel Xeon).", "r²SCAN single point (8 atoms, 420 k-points): 19 s on 16 vCPUs (Intel Xeon).", "r²SCAN single point with band energies (8 atoms, 240 k-points, bands at 321 k-points): 13 s on 16 vCPUs (Intel Xeon).", "Together these used 2.6 vCPU-hours."]}}